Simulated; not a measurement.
{"formula": "PtAg5Au4", "space_group": "P4/mmm", "property": "orbital make-up of the electronic states", "method": {"name": "r²SCAN, with Löwdin's projections of the states", "program": "our DFT code", "known_error": "In our tests on 61 crystals, our DFT code and VASP agreed within 0.05 eV on a centre and 1 point on a share nine times in ten, but another choice of orbitals often changes a share by 10 to 60% of itself, and typically moves a centre by 0.1 eV, or by 0.3 for an early metal's d and 0.7 for a metal's p."}, "notes": ["Our DFT code projects the states on free atoms' orbitals, made orthogonal by Löwdin's method, and our own script averages over energy, so counts and shares are approximate.", "A shell's centre is the mean energy of the middle 80% of its filled states, over all its element's atoms, and its marks are the means around their 10% and 90% points. Its count includes its share of the bonds, so a formally empty shell has one too.", "Energies are from the Fermi level, and states are counted down to −12 eV. A shell may have gaps between its marks, so its centre is a mean and needn't be a level. Weight in a distant band can pull a mark far out, and the centre too.", "Densities of states are of both spins, and are converged to about 5%, except beside narrow peaks and in dips. Those at the Fermi level are averaged over about 0.1 eV, so beside a steep edge they take in its tail.", "These states are calculated without spin–orbit coupling, which would split Au 5d and Pt 5d."], "caution": "Some of these results are doubtful; see the notes after them.", "values": {"filled_shells": {"Pt 5d": {"electrons_per_atom": 9.2, "centre_eV": -2.36, "lower_mark_eV": -5.1, "upper_mark_eV": -0.7}, "Ag 4d": {"electrons_per_atom": 9.9, "centre_eV": -4.57, "lower_mark_eV": -6.2, "upper_mark_eV": -2.8}, "Au 5d": {"electrons_per_atom": 9.8, "centre_eV": -4.35, "lower_mark_eV": -6.3, "upper_mark_eV": -2.6}}, "states_at_the_fermi_level_per_eV_per_atom": 0.28, "mean_states_per_eV_per_atom_in_ranges_from_the_fermi_level": {"−1.5 to 0 eV": 0.46, "−0.3 to 0 eV": 0.28, "0 to 0.3 eV": 0.28, "0 to 1.5 eV": 0.26}, "shares_at_the_fermi_level_percent": {"Pt 5d": 18, "Ag 4d": 9, "Au 5d": 9, "the rest": 64}, "states_at_the_fermi_level_per_eV_per_atom_of_its_element": {"Pt 5d": 0.5, "Ag 4d": 0.053, "Au 5d": 0.062}}, "structure": {"cell": {"a": 2.859, "c": 20.917}, "sites": [["Pt", "1a", 0, 0, 0], ["Ag", "1d", 0.5, 0.5, 0.5], ["Ag", "2h", 0.5, 0.5, 0.0958], ["Ag", "2h", 0.5, 0.5, 0.2977], ["Au", "2g", 0, 0, 0.1967], ["Au", "2g", 0, 0, 0.3989]], "relaxed_in": "r²SCAN", "starting_structure": "a calculated one from the Alexandria database"}, "ground_state": {"method": "r²SCAN", "program": "our DFT code", "energy_above_hull_meV_per_atom": 16, "magnetic_order": "none"}, "notes_on_the_results": {"notes": ["Within 1.5 eV of the Fermi level the density of states, per eV and atom and averaged over about 0.1 eV, is highest (0.66) at −0.85 eV. Within 1.5 eV of the Fermi level it is lowest (0.24) at +1.20 eV.", "The rest of the states lies in shells that aren't named, such as most elements' outer s, or in no orbital, as between the atoms. At the Fermi level it is so large that the named shells are a poor description. Most metals' empty p shells aren't projected on, so their neighbours' counts and shares take in part of that weight."]}, "run_times": {"this_property": ["Our DFT code, r²SCAN single point with density of states (10 atoms, 432 k-points, 2,116-point k-mesh for the density of states): 24 s on 16 vCPUs (AMD EPYC)."]}}